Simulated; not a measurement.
{"formula": "CuP2", "space_group": "P2_1/c", "property": "an insulator's quasiparticle gap, as photoemission measures it", "method": {"name": "G₀W₀, starting from the crystal as relaxed in r²SCAN", "program": "dft", "settings": {"start": "PBE"}, "as_run": ["G₀W₀ from PBE, by the DFT code, on the structure that r²SCAN relaxed in the DFT code, with the screening's full dependence on frequency and without spin–orbit coupling or phonons."], "by_quantity": ["band gap, least direct gap: G₀W₀ from PBE"], "in_general": "One step of many-body perturbation theory corrects a starting functional's band edges for screened exchange and correlation. Excitons, phonons and spin–orbit coupling, which usually lower absorption edges, are left out. Started from r²SCAN it averaged 0.1 eV above 24 simple solids' measured gaps, and started from HSE06 0.3, scattering by 0.2. Those tests extrapolated the basis, where this calculation takes the DFT code's correction for it, and their errors needn't hold where compact d or f levels form a band edge. The DFT code calculates the quasiparticle levels. Our own scripts extrapolate them in k-points, apply the DFT code's correction for the incomplete basis, interpolate the corrections onto the crystal's denser bands, and for heavy atoms may estimate spin–orbit coupling from its effect in r²SCAN.", "caveats": ["One step of GW depends on its start. From PBE it usually leaves gaps too narrow, most with shallow filled d levels, or where it more than doubles PBE's gap."]}, "notes": ["G₀W₀ from PBE, by the DFT code, on the structure that r²SCAN relaxed in the DFT code, with the screening's full dependence on frequency and without spin–orbit coupling or phonons."], "caution": "Some of these results are doubtful; see the notes after them.", "values": {"band_gap_by_G₀W₀_from_PBE_in_eV": 1.37, "least_direct_gap_by_G₀W₀_from_PBE_in_eV": 1.39, "excess_of_the_least_direct_gap_over_the_band_gap_by_G₀W₀_from_PBE_in_eV": 0.02}, "structure": {"cell": {"a": 5.769, "b": 4.793, "c": 7.506, "beta": 112.53}, "sites": [["Cu", "4e", 0.1459, 0.0398, 0.42], ["P", "4e", 0.2448, 0.7202, 0.6996], ["P", "4e", 0.4072, 0.1164, 0.0807]], "relaxed_in": "r²SCAN", "starting_structure": "a measured one from the Crystallography Open Database"}, "notes_on_the_results": {"notes": ["Band gap by G₀W₀: 1.37 eV, indirect, from a point near k = (0.02, 0, −0.23) to a point near k = (0.07, 0, 0.19). At their nearest, the two edges' k-points lie 0.10 Å⁻¹ apart. The least direct gap is 1.39 eV, at a point near k = (0, 0, 0.19). Other k-points, in another valley or along a flat band, lie so near an edge in energy that whether the gap is direct is too close to tell. Taken at face value, the valence band is about as high at a point near k = (0.07, 0.36, −0.04) as at a point near k = (0.02, 0, −0.23). Here k is in the reciprocal axes of the conventional cell.", "In PBE, G₀W₀'s two edge states lie 0.84 eV apart. With bare exact exchange in place of PBE's exchange and correlation they would lie 6.6 eV apart, so screening takes back 5.2 eV. The quasiparticles' weights Z are 0.74 at the top and 0.75 at the bottom.", "Convergence: 64 k-points, with the screening and the empty bands cut off at 100 eV, give an unconverged 1.21 eV between the final edge states. Extrapolating the mesh, from 32 and 64 points, changes that by 0.00 eV. The DFT code's own correction for the incomplete basis, taken from two further runs on that finer mesh, one without it and one with it and with the program's own choice of bands and screening cutoff, changes those states' separation by +0.16 eV. An edge lies between the mesh's points, where the correction is interpolated. The numerical error is about ±0.25 eV, mostly from the basis. That error's share from the basis isn't measured for this crystal, but is taken as 40% of the correction, and at least 0.25 eV.", "The compact d levels of Cu converge very slowly with the basis in GW, so where they form a band edge, the gap rests on the DFT code's correction for that basis, and may be off by a few tenths of an eV. Spin–orbit coupling changes r²SCAN's gap by under 0.02 eV."], "on_the_method": {"caveats": ["The compact d levels of Cu converge very slowly with the basis in GW, so where they form a band edge, the gap rests on the DFT code's correction for that basis, and may be off by a few tenths of an eV.", "An edge lies between the mesh's points, where the correction is interpolated. The numerical error is about ±0.25 eV, mostly from the basis. That error's share from the basis isn't measured for this crystal, but is taken as 40% of the correction, and at least 0.25 eV."], "uncertainty_of_the_calculation": {"band gap": "0.25 eV"}}}, "run_times": {"this_calculation": ["G₀W₀@PBE quasiparticle energies with their ground state, 2 runs (12 atoms, 493 bands, 100 eV screening cutoff): 3.9 min (32 k-points) and 11 min (64 k-points) on 16 vCPUs (AMD EPYC).", "G₀W₀@PBE quasiparticle energies without the basis correction, with their ground state (12 atoms, 64 k-points, 493 bands, 100 eV screening cutoff): 30 s on 16 vCPUs (Intel Xeon).", "G₀W₀@PBE quasiparticle energies with the basis correction, with their ground state (12 atoms, 64 k-points, 322 bands, 100 eV screening cutoff): 30 s on 16 vCPUs (Intel Xeon).", "r²SCAN single point with band energies, 2 runs (12 atoms, 48 k-points): 8 s (bands at 5 k-points) and 9 s (bands at 22 k-points) on 4 vCPUs (AMD EPYC).", "r²SCAN+SOC single point with band energies (12 atoms, 48 k-points, with a search for the band edges over many further k-points): 23 s on 16 vCPUs (Intel Xeon).", "Together these used 4.3 vCPU-hours."]}}